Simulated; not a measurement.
{"formula": "Fe2NiCu", "space_group": "Pmmm", "property": "plasma frequency and Fermi velocity", "method": {"name": "r²SCAN", "program": "The DFT code and BoltzTraP2 26.3.1", "known_error": "In our tests on 28 metals, its plasma frequencies missed the measured ones by 13% in the median and were mostly too high, most of all in the magnets Fe and FeSn, at 1.7 and 2.6 times the measured."}, "notes": ["BoltzTraP2 interpolated the bands from 696 irreducible k-points. The sums over the Fermi surface are at 300 K, without spin–orbit coupling. The plasma frequency is Drude's, unscreened. All electrons are taken to have one mean free path λ, which isn't calculated. Correlations that make electrons heavier are left out.", "These are the figures of the magnetic order that is given, and can change much with that order.", "The remaining notes are on the crystal's structure and ground state.", "r²SCAN puts the magnetic metals Cr, Fe and Co too low in energy beside many of their compounds, so one that has been made can seem unstable, most of all where that element is among its competing phases.", "r²SCAN can give a metal moments that are too large, or that the real one lacks, and can choose the wrong order."], "values": {"plasma_frequency_eV": 6.67, "rms_fermi_velocity_1e5_m_per_s": 6.36, "resistivity_times_mean_free_path_1e-16_ohm_m2": 8.46, "lowest_plasma_frequency_eV": 6.31, "highest_plasma_frequency_eV": 6.86, "resistivity_times_mean_free_path_along_best_axis_1e-16_ohm_m2": 7.15, "resistivity_times_mean_free_path_along_worst_axis_1e-16_ohm_m2": 10.5, "spin_polarisation_of_current_percent": 58}, "structure": {"cell": {"a": 2.512, "b": 3.655, "c": 4.985}, "sites": [["Fe", "2q", 0, 0, 0.2445], ["Ni", "1f", 0.5, 0.5, 0], ["Cu", "1h", 0.5, 0.5, 0.5]], "relaxed_in": "r²SCAN", "starting_structure": "a calculated one from the Alexandria database"}, "ground_state": {"method": "r²SCAN", "program": "dft", "energy_above_hull_meV_per_atom": 70, "magnetic_order": "ferromagnetic"}, "notes_on_the_results": {"notes": ["The plasma frequency is 6.86 eV along a, 6.83 along b and 6.31 along c, with a root mean square of 6.67.", "The resistivity times λ is 7.15 × 10⁻¹⁶ Ω m² along a, 8.38 along b and 10.5 along c, with a harmonic mean of 8.46.", "The mean plasma frequency is 5.94 eV for the majority spin and 3.04 eV for the minority spin, which add in squares. In these sums the two spins have 0.14 and 0.34 states per eV and atom, with root-mean-square velocities of 10.5 and 3.44 × 10⁵ m/s. With one relaxation time, the current's spin polarisation is 58%, in favour of the majority spin."]}, "run_times": {"this_property": ["r²SCAN single point with band energies, 3 runs (4 atoms, 4,446 k-points, spin-polarised): from 17 s (bands at 270 k-points) to 24 s (bands at 320 k-points) on 16 vCPUs (AMD EPYC), summing to 61 s.", "BoltzTraP2, band interpolation and Boltzmann transport, 2 runs (4 atoms, 10 bands): 19 s (696 irreducible k-points) and 20 s (270 irreducible k-points) on 4 vCPUs (AMD EPYC).", "Together these used 19 vCPU-minutes."]}}